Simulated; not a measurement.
{"formula": "SbSiTe3", "space_group": "R-3", "property": "point defect", "of": {"defect": "Sb vacancy"}, "method": {"name": "r²SCAN+rVV10 supercell at one k-point, searched from several starting structures in PBEsol, corrected for its size, and set against HSE06's band edges", "program": "VASP 6.6.1, with our DFT code for the band edges and the permittivity, and pydefect 0.10.1 for the correction", "known_error": "This sort of defect wasn't checked systematically, but donors' levels deeper than 0.1 eV were 0.4 eV from measured ones on average, and anion vacancies' 0.6 eV; formation energies were 0.5 eV off for Schottky and Frenkel pairs, nearly all in halides, and a like calculation of neutral oxygen vacancies was 0.8 eV off."}, "notes": ["Charges from +3 to −3 were calculated, in a supercell of 50 atoms whose images lie 11.0 Å apart. There, at one mean-value k-point, away from Γ, VASP relaxed 18 defect structures with PBEsol, and then, with r²SCAN+rVV10, the best at each charge that the defect held. A relaxation stops, often at its first step in the second functional, once it is predicted to gain under 4 meV more in the first or 8 meV in the second, and that gain is counted. One that runs out of steps may have up to 50 meV left. The size correction (after Kumagai and Oba) uses a static permittivity of 11 to 45 by axis.", "The remaining notes are on the crystal's structure and ground state.", "Without spin–orbit coupling, a narrow gap in r²SCAN+rVV10 of a compound of Sb, Te, Hg or Tl can be too wide as well as too narrow.", "With spin–orbit coupling a gap in r²SCAN+rVV10 is usually too narrow, so it needn't be nearer the real one than the gap without."], "caution": "Some of these results are doubtful; see the notes after them.", "structure": {"cell": {"a": 7.204, "c": 21.642}, "sites": [["Sb", "6c", 0, 0, 0.1666], ["Si", "6c", 0, 0, 0.4468], ["Te", "18f", -0.0001, 0.3321, 0.5904]], "relaxed_in": "r²SCAN+rVV10", "starting_structure": "a calculated one from the Open Quantum Materials Database"}, "values": {"host_band_gap_eV": 0.92, "stable_charges": [0, -1, -2, -3], "transition_levels": [{"charges": "0/-1", "above_valence_band_eV": 0.01, "below_conduction_band_eV": 0.91, "kind": "shallow acceptor"}, {"charges": "-1/-2", "above_valence_band_eV": 0.05, "below_conduction_band_eV": 0.87, "kind": "shallow acceptor"}, {"charges": "-2/-3", "above_valence_band_eV": 0.11, "below_conduction_band_eV": 0.81, "kind": "shallow acceptor"}], "formation_energy_with_fermi_level_at_valence_band_top_eV": {"0": 0.95, "-1": 0.96, "-2": 1.01, "-3": 1.12}, "formation_energy_with_fermi_level_in_mid_gap_eV": -0.26, "growth_for_these_energies": {"favours_the_defect": "most", "chemical_potentials_from_elements_at_0_K_eV": {"Sb": -0.45}, "in_equilibrium_with": ["elemental Te", "solid Si₂Te₃ from our own calculations"]}, "opposite_growth": {"chemical_potentials_from_elements_at_0_K_eV": {"Sb": 0.0}, "in_equilibrium_with": ["elemental Sb"], "adds_to_formation_energy_eV": 0.45}}, "ground_state": {"method": "r²SCAN+rVV10", "program": "our DFT code", "energy_above_hull_meV_per_atom": 0, "magnetic_order": "none"}, "notes_on_the_results": {"notes": ["From another starting structure this defect rearranged the whole cell, so a lower form exists, its energies are upper limits, and its levels may be wrong.", "Aligned by the mean electrostatic potential, HSE06's valence-band top lies 0.14 eV below r²SCAN+rVV10's, and its conduction-band bottom 0.08 eV above r²SCAN+rVV10's, whose gap is 0.71 eV with the supercell's settings. These values leave out spin–orbit coupling, which narrows the ground state's gap by 0.22 eV. Unless it is said below, a deep level stays put while those edges move, so its depth changes by that edge's shift.", "The level (0/−1) is shallow: no deeper state of its hole was found by a search that began in PBEsol, and a hydrogen-like model with a calculated band mass of 0.74 free-electron masses binds it by roughly 0.013 eV. The level (−1/−2) is shallow: no deeper state of its hole was found by a search that began in PBEsol, and a hydrogen-like model with a calculated band mass of 0.74 free-electron masses binds it by roughly 0.05 eV. The level (−2/−3) is shallow: no deeper state of its hole was found by a search that began in PBEsol, and a hydrogen-like model with a calculated band mass of 0.74 free-electron masses binds it by roughly 0.11 eV.", "At a charge of −3, its 6 nearest Te (at first 3.10 Å away) move about 0.05 Å inwards.", "With the Fermi level less than 0.55 eV below the conduction-band bottom its energy is below zero, so it would form until it had pushed the Fermi level back.", "The remark that a lower form exists rests on a run at a charge of −5, beyond the charges that were calculated here. So a further charge may be stable, but that doesn't show a lower form at any of these."]}, "run_times": {"this_property": ["Our DFT code, r²SCAN single point, 2 runs (10 atoms): 11 s (32 k-points) and 14 s (5×5×5 k-mesh) on 4 vCPUs (Intel Xeon).", "Our DFT code, r²SCAN single point with band energies, 5 runs (10 atoms): from 12 s (4×4×4 k-mesh, bands at 4 k-points) to 41 s (81 k-points, bands at 90 k-points) on 4 vCPUs (Intel Xeon), summing to 1.7 min.", "Our DFT code, HSE06 single point with band energies (10 atoms, 4×4×4 k-mesh, bands at 2 k-points): 79 s on 16 vCPUs (AMD EPYC).", "Our DFT code, r²SCAN DFPT Γ-point phonons, permittivity and Born charges with their ground state (10 atoms, 5×5×5 k-mesh, further k-points of its own for the field's response): 8.8 min on 4 vCPUs (Intel Xeon 6975P-C).", "pydefect, finite-size charge corrections, 18 runs: 2 to 4 s each on 4 vCPUs (AMD EPYC), summing to 50 s.", "Its runs, timed or not, include those on the perfect crystal, and any on an element, but not those behind its hull of competing phases."]}}